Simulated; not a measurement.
{"formula": "AgIn3P2Te2", "space_group": "P-4m2", "property": "infrared spectrum", "method": {"name": "r²SCAN+rVV10, from the harmonic vibrations at Γ and the Born charges, with the response to a field in r²SCAN", "program": "dft", "known_error": "In our tests of r²SCAN on 200 measured infrared and Raman lines of 41 crystals, half of the frequencies were within 1.6% and nine in ten within 7%, soft ones worst, but no intensity was compared with a measurement."}, "notes": ["By symmetry, the optical modes are 3A1, seen in Raman spectra alone; and 4B2 + 7E, seen in both Raman and infrared spectra.", "Only a few kinds of bond are examined in naming a mode's motion, so it may also stretch others.", "The lines are at their harmonic, transverse frequencies. Stability away from Γ wasn't calculated. Intensities are areas, averaged over directions and for a mole of the formula as it's written. A relative one has the largest as 100, and is null where symmetry forbids the line. Brackets give the direction of the field that is absorbed. Only the main shares of the kinetic energy are given.", "The remaining notes are on the crystal's structure and ground state.", "The ground state's two gaps alone don't show whether spin–orbit coupling has inverted the bands.", "r²SCAN+rVV10 puts Cu's and Ag's filled d levels too high, so such a compound's gap is typically 0.6 to 1.1 eV too narrow, and can close.", "With spin–orbit coupling a gap in r²SCAN+rVV10 is usually too narrow, unless the bands are inverted, so it needn't be nearer the real one than the gap without."], "caution": "Some of these results are doubtful; see the notes after them.", "structure": {"cell": {"a": 4.301, "c": 12.629}, "sites": [["Ag", "1a", 0, 0, 0], ["In", "1d", 0, 0, 0.5], ["In", "2f", 0.5, 0.5, 0.2755], ["P", "2g", 0, 0.5, 0.3877], ["Te", "2g", 0, 0.5, 0.8642]], "relaxed_in": "r²SCAN+rVV10", "starting_structure": "a calculated one, made by putting other elements into a structure from the Materials Project or the Crystallography Open Database and relaxing it with the learned potential PET-OMat"}, "values": {"infrared_active_lines": 11, "strongest_line_cm-1": 294, "its_intensity_km_per_mol": 1264, "total_intensity_km_per_mol": 2106, "highest_polar_longitudinal_frequency_cm-1": 316, "lines": [{"frequency_cm-1": 23, "symmetry": "E (⊥ c)", "relative_intensity": 0, "raman_active": true, "kinetic_energy": "Ag 41%, Te 36%, In 20%"}, {"frequency_cm-1": 46, "symmetry": "E (⊥ c)", "relative_intensity": 0, "raman_active": true, "kinetic_energy": "In 70%, Te 22%"}, {"frequency_cm-1": 64, "symmetry": "E (⊥ c)", "relative_intensity": 0, "raman_active": true, "kinetic_energy": "In 84%"}, {"frequency_cm-1": 86, "symmetry": "A1", "relative_intensity": null, "raman_active": true, "kinetic_energy": "Te 51%, In 46%"}, {"frequency_cm-1": 97, "symmetry": "B2 (∥ c)", "relative_intensity": 0, "raman_active": true, "kinetic_energy": "Ag 49%, In 37%"}, {"frequency_cm-1": 132, "symmetry": "E (⊥ c)", "relative_intensity": 5, "raman_active": true, "kinetic_energy": "Te 55%, Ag 44%", "motion": "stretches Ag–Te"}, {"frequency_cm-1": 135, "symmetry": "B2 (∥ c)", "relative_intensity": 3, "raman_active": true, "kinetic_energy": "Ag 36%, In 32%, Te 31%", "motion": "stretches Ag–Te"}, {"frequency_cm-1": 166, "symmetry": "E (⊥ c)", "relative_intensity": 16, "raman_active": true, "kinetic_energy": "In 50%, Te 50%"}, {"frequency_cm-1": 180, "symmetry": "A1", "relative_intensity": null, "raman_active": true, "kinetic_energy": "Te 49%, In 46%"}, {"frequency_cm-1": 184, "symmetry": "B2 (∥ c)", "relative_intensity": 7, "raman_active": true, "kinetic_energy": "In 69%, Te 29%"}, {"frequency_cm-1": 294, "symmetry": "E (⊥ c)", "relative_intensity": 100, "raman_active": true, "kinetic_energy": "P 82%, In 18%", "motion": "stretches In–P"}, {"frequency_cm-1": 300, "symmetry": "B2 (∥ c)", "relative_intensity": 36, "raman_active": true, "kinetic_energy": "P 83%, In 17%", "motion": "stretches In–P"}, {"frequency_cm-1": 305, "symmetry": "E (⊥ c)", "relative_intensity": 0, "raman_active": true, "kinetic_energy": "P 87%", "motion": "stretches In–P"}, {"frequency_cm-1": 310, "symmetry": "A1", "relative_intensity": null, "raman_active": true, "kinetic_energy": "P 91%", "motion": "stretches In–P"}]}, "ground_state": {"method": "r²SCAN+rVV10", "program": "dft", "energy_above_hull_meV_per_atom": 25, "magnetic_order": "none"}, "notes_on_the_results": {"notes": ["The Born charges, as means over directions and each element's atoms, are 1.18 for Ag, 2.63 for In, −2.68 for P and −1.86 for Te. A line's dipole needn't follow from the mean Born charges, since their principal values run from −2.40 to −1.23 for Te.", "Spin–orbit coupling may invert the bands, and these values, which leave it out, could then be far off."]}, "run_times": {"this_property": ["r²SCAN+rVV10 finite-difference Γ-point phonons with their ground state (8 atoms, 144 k-points): 72 s on 16 vCPUs (AMD EPYC).", "r²SCAN DFPT permittivity and Born charges with their ground state (8 atoms, 144 k-points, 1,125-point k-mesh for the density and further k-points of its own for the field's response): 57 s on 16 vCPUs (AMD EPYC).", "Together these used 34 vCPU-minutes."]}}